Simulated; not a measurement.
{"formula": "C10H11Cl2N3Pd", "space_group": "P-1", "property": "relaxed structure and formation energy", "method": {"name": "r²SCAN+rVV10", "program": "dft", "known_error": "On molecular and organic crystals with hydrogen in our tests, none with a Hubbard U, it put 14 formation energies 0.1 eV per atom below their measured enthalpies, and made volumes 5% too small, on average. Its competing phases and elements may have used any of our builds. Put on one zero, their energies agreed within 0.13 meV per atom in nine of ten, but about one magnetic run in fifty ended in another state."}, "notes": ["The hull is built from a list of measured and predicted phases of these elements, in the same method. Most of those were relaxed by a learned potential and then loosely by DFT, which in a few left the potential's cell as it was.", "In our tests the cohesive energies of 22 transition metals missed by 0.4 eV per atom on average, and a compound carries its elements' errors in proportion.", "The formation energy leaves out zero-point energy, which matters with so much hydrogen.", "The cohesive energy is relative to free atoms, and not to free molecules.", "An organic compound can lie far above the hull and still keep, since its bonds change only over high barriers.", "The groups are judged by their atoms' distances, and leave out bonds to metals.", "A label such as C1 counts that element's sites, in the structure's order.", "The formation energy is relative to fcc Pd (ferromagnetic in r²SCAN+rVV10, unlike the real metal; the moments lower that metal by about 10 meV per Pd atom), graphite, N₂ molecules, H₂ molecules and Cl₂ molecules.", "Our list of phases has no other structure of this formula, so none was compared.", "In a crystal of molecules, the gap in r²SCAN+rVV10 was typically 35 to 45% narrower than by G₀W₀ in our tests."], "caution": "Some of these results are doubtful; see the notes after them.", "structure": {"cell": {"a": 7.939, "b": 8.574, "c": 9.075, "alpha": 103.38, "beta": 98.49, "gamma": 97.65}, "sites": [["Pd", "2i", 0.2273, 0.0048, 0.4226], ["C", "2i", 0.0987, 0.324, 0.3747], ["C", "2i", 0.1286, 0.2548, 0.0938], ["C", "2i", 0.186, 0.1315, 0.0029], ["C", "2i", 0.193, 0.0802, 0.2352], ["C", "2i", 0.2519, 0.3644, 0.5035], ["C", "2i", 0.3021, 0.8823, 0.0405], ["C", "2i", 0.3099, 0.524, 0.5889], ["C", "2i", 0.4482, 0.5589, 0.7108], ["C", "2i", 0.4669, 0.2764, 0.6493], ["C", "2i", 0.4716, 0.5675, 0.2592], ["N", "2i", 0.1348, 0.221, 0.2356], ["N", "2i", 0.2259, 0.026, 0.0922], ["N", "2i", 0.3288, 0.2421, 0.5351], ["H", "2i", -0.012, 0.2594, 0.4084], ["H", "2i", 0.0663, 0.4357, 0.349], ["H", "2i", 0.0807, 0.3596, 0.0693], ["H", "2i", 0.1982, 0.1069, 0.8832], ["H", "2i", 0.2417, 0.7842, 0.0829], ["H", "2i", 0.2494, 0.6206, 0.5575], ["H", "2i", 0.2789, 0.8496, 0.9151], ["H", "2i", 0.36, 0.5473, 0.1686], ["H", "2i", 0.441, 0.9091, 0.0861], ["H", "2i", 0.4943, 0.6837, 0.7778], ["H", "2i", 0.4725, 0.8254, 0.334], ["Cl", "2i", 0.0818, 0.742, 0.2964], ["Cl", "2i", 0.2944, 0.9283, 0.6573]], "relaxed_in": "r²SCAN+rVV10", "before_relaxation": {"source": "a measured one from the Crystallography Open Database", "space_group": "P-1", "cell": {"a": 8.468, "b": 8.591, "c": 9.122, "alpha": 104.26, "beta": 98.16, "gamma": 98.66}, "sites": [["Pd", "2i", 0.2291, 0.0009, 0.4212], ["C", "2i", 0.1025, 0.3141, 0.3804], ["C", "2i", 0.1303, 0.2494, 0.0998], ["C", "2i", 0.1817, 0.1319, 0.0083], ["C", "2i", 0.1929, 0.0739, 0.233], ["C", "2i", 0.251, 0.3612, 0.5086], ["C", "2i", 0.2954, 0.8839, 0.0385], ["C", "2i", 0.3049, 0.5206, 0.5945], ["C", "2i", 0.4421, 0.5562, 0.7053], ["C", "2i", 0.4597, 0.2792, 0.644], ["C", "2i", 0.4808, 0.5625, 0.2666], ["N", "2i", 0.1359, 0.2164, 0.2425], ["N", "2i", 0.2228, 0.0246, 0.0934], ["N", "2i", 0.3245, 0.2413, 0.5361], ["H", "2i", 0.0128, 0.2538, 0.4115], ["H", "2i", 0.0704, 0.4124, 0.362], ["H", "2i", 0.0962, 0.3388, 0.074], ["H", "2i", 0.1893, 0.122, 0.9058], ["H", "2i", 0.2352, 0.7893, 0.0577], ["H", "2i", 0.2497, 0.6023, 0.5779], ["H", "2i", 0.2931, 0.8648, 0.9299], ["H", "2i", 0.3897, 0.5382, 0.1888], ["H", "2i", 0.406, 0.9044, 0.0915], ["H", "2i", 0.4828, 0.6642, 0.7622], ["H", "2i", 0.4854, 0.8032, 0.3411], ["Cl", "2i", 0.0977, 0.736, 0.2898], ["Cl", "2i", 0.2908, 0.9288, 0.6536]]}}, "values": {"formation_energy_eV_per_atom": -0.129, "energy_above_hull_meV_per_atom": 239, "cohesive_energy_eV_per_atom": 4.73, "band_gap_eV": 2.97, "gap_is_direct": false, "least_direct_gap_eV": 3.02, "density_g_per_cm3": 1.99, "volume_Å3_per_atom": 10.84, "magnetic_order": "none", "covalent_groups_of_non_metals_per_formula_unit": {"C10H11N3": 1}, "dimensions_of_bonding": 0, "is_polar": false, "nearest_neighbours_Å": {"C–H": 1.08, "C–N": 1.34, "Pd–C": 1.95, "Pd–Cl": 2.33}, "neighbours": {"Pd": "1 C at 1.95 Å, 1 N at 2.05 Å (C–Pd–N 86°) and 2 Cl at 2.33 and 2.38 Å [PdCNCl₂ square, angles 86 to 93°]", "C1": "2 H at 1.09 and 1.10 Å (110° apart), 1 N at 1.45 Å and 1 C at 1.50 Å (N–C–C 111°)", "C2, C3 and C9": "1 H at 1.08 Å, 1 C at 1.36 to 1.38 Å and 1 N at 1.34 to 1.38 Å (C–C–N 106 to 122°)", "C4": "2 N at 1.35 Å (105° apart) and 1 Pd at 1.95 Å", "C5": "1 N at 1.35 Å and 2 C at 1.39 and 1.50 Å", "C6": "3 H at 1.09 Å and 1 N at 1.46 Å", "C7, C8 and C10": "1 H at 1.08 to 1.09 Å and 2 C at 1.38 to 1.39 Å (C–C–C 119 to 120°)", "N1 and N2": "3 C at 1.35 to 1.46 Å", "N3": "2 C at 1.34 and 1.35 Å (119° apart) and 1 Pd at 2.05 Å", "H1, H2, H3, H4, H5, H6, H7, H8, H9, H10 and H11": "1 C at 1.08 to 1.10 Å", "Cl1 and Cl2": "1 Pd at 2.33 to 2.38 Å"}, "lowest_mixture_of_other_formulas": [{"formula": "NH4Cl", "space_group": "P-43m", "share_of_atoms": 0.444, "formation_energy_eV_per_atom": -0.706, "structure_is_from": "the Materials Project"}, {"formula": "C", "share_of_atoms": 0.37}, {"formula": "NH3", "space_group": "P2_13", "share_of_atoms": 0.148, "formation_energy_eV_per_atom": -0.365, "structure_is_from": "the Materials Project"}, {"formula": "Pd", "share_of_atoms": 0.037}], "energy_above_that_mixture_meV_per_atom": 239}, "measured": ["Measured at an unlisted temperature: a = 8.468 Å, b = 8.591 Å, c = 9.122 Å, α = 104.26°, β = 98.16° and γ = 98.66° (Wang et al., Organometallics, 2006; COD 4075473). The relaxed volume is 6.3% smaller. In the measured cell, the relaxed fractional coordinates put every atom but H within 0.17 Å of its measured place, and every H within 0.33 Å. A measured place of H is often rough, above all where it was found with X-rays, which hardly see H and put it too near the atom that it is bonded to."], "notes_on_the_results": {"notes": ["DFT reaches this structure both by itself and after a learned potential has taken the relaxation's first steps. No distortion of lower symmetry was looked for, except any that an order of spins or orbitals brings, so the crystal may be unstable against one.", "Its volume ends 6% smaller and its cell's a ends 6% shorter than in the measured structure from which it began. The calculation leaves out thermal and zero-point expansion.", "The strongest bonds, judged by their lengths, form separate PdC₁₀N₃H₁₁Cl₂ groups, and the shortest contact between those is H–H at 2.29 Å. Between atoms other than H it is C–N at 3.27 Å.", "No moments survive from a start with parallel spins.", "The band gap is indirect, from the zone-boundary point k = (0.5, 0.5, −0.5) to the zone-boundary point k = (0, 0.5, −0.5). The least direct gap lies at a point near k = (0.36, −0.51, 0.41). Here k is in the reciprocal axes of the conventional cell."]}, "run_times": {"relaxation_and_ground_state": ["The learned potential PET-MAD, first guess at the structure, which DFT may not use (54 atoms): 20 s on 4 vCPUs (Intel Xeon).", "r²SCAN+rVV10 single point, 2 runs (54 atoms, 18 k-points, spin-polarised): 21 to 28 s each on 16 vCPUs (Intel Xeon).", "r²SCAN+rVV10 relaxation, 5 runs (54 atoms): from 12 s (18 k-points, 2 steps) to 54 s (80 k-points, 2 steps) on 16 vCPUs, summing to 2.4 min.", "r²SCAN+rVV10 single point with band energies, 3 runs (54 atoms, 18 k-points): from 8 s (bands at 15 k-points) to 79 s (bands at 107 k-points) on 16 vCPUs, summing to 1.8 min.", "Together these used 81 vCPU-minutes."]}}